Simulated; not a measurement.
{"material": "A free film of θ (C2/m) Al2O3 with (100) faces, 5 layers of cations thick, at its crystal's own lattice, bare", "series": ["A free film of θ (C2/m) Al2O3 with (100) faces, at its crystal's own lattice, bare. What changes is the thickness."], "method": "Plane-wave PAW DFT in VASP 6.6.1, with static nuclei and a 600 eV cutoff, on a neutral periodic film of Al10O15 with 14 Å of vacuum and a dipole correction. It was cut from the crystal's r²SCAN+rVV10 structure (indexed on a cell of 11.771, 2.904 and 5.610 Å at 90.0°, 104.0° and 90.0°), with a face of 2.904 × 5.610 Å at 90.0°. Energies are on a 3×2 k-mesh that is shifted off Γ. Levels are on a 4×2 one with Γ, which can miss a band's edge, and so are HSE06's energies, as differences from r²SCAN+rVV10's. One-shot HSE06 is HSE06's energy and levels on r²SCAN+rVV10's orbitals, without self-consistency. There is no vibrational energy, substrate or electrode. The learned potential PET-MAD, with an electrostatic term of ours, relaxed 278 arrangements of a face on 1 cut between the layers of cations, with the inside held, and then 10 whole films. With its steps, r²SCAN+rVV10 relaxed 1 structure. No larger cell was searched, and no other phase unless the film fell into it. Every atom was free, with no symmetry. The other functionals' values are single points on that structure and on its crystal's. By our own marks, a film keeps its phase if at most a twentieth of its middle layers' bonds break, as few are new, and as vectors they lie within 0.35 Å of the crystal's on average. A bond that moves by over 1.2 Å counts as broken.", "known_errors": ["r²SCAN+rVV10's bare surface energies, as means over Wulff shapes, against 17 measured on oxides, nearly all by calorimetry on powders: 28% off on average (our mark is 25%), and 7 are too large in size; the changes between them are 79% off (mark 50%), and 37 of 49 go the right way. This missed our marks. The measurements disagree too: monoclinic ZrO2 has 3.45 J/m² by its heat of solution (Radha et al., 2009), and 1.93 by that of adsorbing water (Drazin and Castro, 2015).", "r²SCAN+rVV10's shifts of the outer atoms, against 18 from diffraction on TiO2, Al2O3, MgO and ZnO: 64% off on average (our mark is 40%), and 12 are too large in size; 16 of 18 have the right sign. This missed our marks.", "The crystals' ionisation energies in HSE06, one-shot or self-consistent, against 9 from photoemission on oxides and GaN: 7% off on average (our mark is 10%), and 3 are too large in size; the changes between them are 71% off (mark 50%), and 24 of 27 go the right way. This missed our marks.", "A search with twice the effort, from another seed, found a lower form, by over 0.02 J/m², in 0 of 40 bare films that keep their phase. The largest gain was 0.00 J/m², or 0% of their mean surface energy.", "The records give the forms so found, but a film with no such start may have missed as much.", "In PBEsol, Quantum ESPRESSO's energies for each area differ from VASP's by 1.1% on average, in 82 of our bare films.", "On average over the 27 of our bare Al2O3 films that had both, one-shot HSE06 differs from self-consistent HSE06 by 0.2% in the energy for each area, +0.06 eV (+0.8%) in the ionisation energy and -0.01 eV (-0.2%) in the gap."], "thickness_at_the_crystal's_density_nm": 1.43, "r²SCAN+rVV10_phase": "Of the 17 bonds that its middle has as cut, it has broken 0, and it has made 0 new. As vectors they lie 0.02 Å from the crystal's. The coordination there is 4.9. So it keeps its phase.", "energies": {"about": "The film's energy over that of its crystal, for the area of its two faces, so it's their mean.", "surface_energy_J_per_m2": {"r²SCAN+rVV10": 1.343, "r²SCAN": 1.125, "PBEsol": 1.039, "LDA": 1.262, "one-shot HSE06": 0.982, "HSE06": 0.98, "spread_as_percent_of_the_main_value": 27}, "the_compound's_usual_phase": "α (corundum, R-3c)", "the_film's_energy_over_that_phase's_crystal_meV_per_cation": {"r²SCAN+rVV10": 350.0, "r²SCAN": 283.3, "PBEsol": 305.9, "LDA": 384.3, "one-shot HSE06": 244.9, "HSE06": 244.1}, "its_own_crystal's_part_of_that_meV_per_cation": {"r²SCAN+rVV10": 76.9, "r²SCAN": 54.6, "PBEsol": 94.7, "LDA": 127.8, "one-shot HSE06": 45.1, "HSE06": 44.9}}, "r²SCAN+rVV10_stress": {"about": "The film's stress beyond its crystal's, as the mean of its two faces. It's positive where a face would shrink, and x is along the cell's first axis.", "surface_stress_N_per_m": {"xx": 2.21, "yy": 3.79, "xy": 0.0}}, "levels_eV": {"the_top's_vacuum_over_the_bottom's": {"r²SCAN+rVV10": -2.62, "r²SCAN": -2.64, "PBEsol": -2.46, "LDA": -2.47, "HSE06": -2.67}, "about_the_edges": "Against the vacuum beside each face. The film's own edges are its last filled and first empty levels, wherever in the film they lie. The crystal's edges are those of the bulk, placed by the mean potential at the middle layers' cations, so they leave out surface states and confinement.", "the_film's_own_edges": {"r²SCAN+rVV10": {"top": {"ionisation_energy": 5.9, "electron_affinity": 1.9}, "bottom": {"ionisation_energy": 8.52, "electron_affinity": 4.52}, "gap": 4.0}, "one-shot HSE06": {"top": {"ionisation_energy": 6.76, "electron_affinity": 1.79}, "bottom": {"ionisation_energy": 9.38, "electron_affinity": 4.41}, "gap": 4.98}, "HSE06": {"top": {"ionisation_energy": 6.68, "electron_affinity": 1.71}, "bottom": {"ionisation_energy": 9.35, "electron_affinity": 4.38}, "gap": 4.98}}, "the_crystal's_edges": {"r²SCAN+rVV10": {"top": {"ionisation_energy": 7.04, "electron_affinity": 1.48}, "bottom": {"ionisation_energy": 9.66, "electron_affinity": 4.1}, "gap": 5.56}, "one-shot HSE06": {"top": {"ionisation_energy": 7.88, "electron_affinity": 1.31}, "bottom": {"ionisation_energy": 10.5, "electron_affinity": 3.93}, "gap": 6.57}, "HSE06": {"top": {"ionisation_energy": 7.81, "electron_affinity": 1.2}, "bottom": {"ionisation_energy": 10.48, "electron_affinity": 3.87}, "gap": 6.61}}}, "r²SCAN+rVV10_structure": {"about": "Coordinations are Hoppe's effective ones, with their weighted bond lengths. An anion's charge is Bader's, with its hydrogens'. A face's anions are those down to 1.2 Å under its outer layer of cations.", "space_group_within_0.05_A": "Pm", "its_cut_leaves_two_like_faces": false, "the_crystal": {"coordination": 4.9, "bond_A": 1.85, "bader_charge_e": 2.5, "anions": ["4 O on 3 cations at 1.81 Å, -1.66 e", "2 O on 4 cations at 1.93 Å, -1.68 e"]}, "layers_of_cations_from_the_top": {"coordination": [4.5, 4.9, 4.9, 4.8, 4.2], "bond_A": [1.839, 1.848, 1.852, 1.847, 1.83], "bader_charge_e": [2.5, 2.51, 2.5, 2.5, 2.49]}, "spacings_between_them_A": [2.839, 2.856, 2.846, 2.978], "their_changes_from_the_crystal's_percent": [-0.1, -0.4, 0.1, 3.8], "each_face's_anions_and_any_foreign_ones_inside": {"top": ["2 O on 3 cations at 1.87 Å, -1.66 e"], "bottom": ["1 O on 2 cations at 1.67 Å, -1.62 e", "1 O on 3 cations at 1.86 Å, -1.67 e", "1 O on 4 cations at 1.93 Å, -1.69 e"]}, "cell_A": [[2.904, 0.0, 0.0], [0.0, 5.61, 0.0], [0.0, 0.0, 27.4]], "fractional_positions": {"O": "0.9989 0.9413 0.7441; 0.9989 0.5058 0.7432; 0.4989 0.2192 0.6766; 0.4989 0.7289 0.6685; 0.9989 0.4439 0.6050; 0.9989 0.9972 0.6008; 0.4989 0.2063 0.5367; 0.4989 0.7543 0.5322; 0.9990 0.4695 0.4658; 0.9989 0.9878 0.4632; 0.4990 0.7050 0.3973; 0.4990 0.2444 0.3919; 0.9990 0.4615 0.3284; 0.9990 0.0313 0.3108; 0.4990 0.6756 0.2559", "Al": "0.4989 0.7243 0.7348; 0.9989 0.2225 0.7136; 0.9989 0.7221 0.6332; 0.4989 0.2364 0.6079; 0.9989 0.9668 0.5307; 0.4990 0.4779 0.5019; 0.4989 0.9786 0.4277; 0.9990 0.4976 0.3972; 0.4990 0.2299 0.3233; 0.9990 0.7284 0.2843"}}, "run_times": ["a crystal's r²SCAN+rVV10 relaxation in VASP, with steps from PET-MAD (10 atoms): 394 s on 16 vCPUs (Intel Xeon).", "a search of the faces with the learned potential PET-MAD, 2 runs (25 atoms): 73 to 129 s each on 16 vCPUs (AMD EPYC).", "a film's r²SCAN+rVV10 relaxation in VASP, with steps from PET-MAD (25 atoms): 244 s on 16 vCPUs (AMD EPYC).", "a film's single points in VASP, in r²SCAN+rVV10, r²SCAN, PBEsol and the LDA, with Bader's charges by critic2 (25 atoms): 244 s on 16 vCPUs (AMD EPYC).", "a film's one-shot HSE06 single point in VASP, after one in r²SCAN+rVV10 (25 atoms): 144 s on 16 vCPUs (AMD EPYC).", "a film's HSE06 single point in VASP, after one in r²SCAN+rVV10 (25 atoms): 750 s on 16 vCPUs (AMD EPYC).", "a crystal's single points in VASP, in r²SCAN+rVV10, r²SCAN, PBEsol and the LDA, with Bader's charges by critic2, 2 runs (10 atoms): 132 to 185 s each on 8 vCPUs (AMD EPYC).", "a crystal's one-shot HSE06 single point in VASP, after one in r²SCAN+rVV10, 3 runs (10 atoms): 91 to 212 s each on 8 vCPUs (AMD EPYC).", "a crystal's HSE06 single point in VASP, after one in r²SCAN+rVV10 (10 atoms): 283 s on 16 vCPUs (AMD EPYC).", "a crystal's single points in VASP, in r²SCAN+rVV10, r²SCAN, PBEsol and the LDA, with Bader's charges by critic2 (10 atoms): 132 s on 16 vCPUs (AMD EPYC).", "a crystal's HSE06 single point in VASP, after one in r²SCAN+rVV10, 2 runs (10 atoms): 512 to 780 s each on 32 vCPUs (AMD EPYC).", "a crystal's r²SCAN+rVV10 relaxation in VASP, with steps from PET-MAD (10 atoms): 409 s on 8 vCPUs (AMD EPYC)."]}